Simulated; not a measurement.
{"formula": "CsKVCl6", "space_group": "Cm", "property": "orbital make-up of the electronic states", "method": {"name": "r²SCAN+U+rVV10 (U = 1 eV on V), with Löwdin's projections of the states", "program": "our DFT code", "known_error": "In our tests on eleven compounds of Cr to Ni, VASP's U, which acts on other orbitals than our DFT code's, gave the d states 1 to 9 points more of the valence edge, in one made the lowest empty state another band's, and moved the d states' centre up by up to 0.4 eV and the anion's p down by up to 0.6 in the five where those were compared, while another choice of orbitals often changes a share by 10 to 60% of itself."}, "notes": ["Our DFT code projects the states on free atoms' orbitals, made orthogonal by Löwdin's method, and our own script averages over energy, so counts and shares are approximate.", "A shell's centre is the mean energy of the middle 80% of its filled states, over all its element's atoms, and its marks are the means around their 10% and 90% points. Its count includes its share of the bonds, so a formally empty shell has one too.", "Energies are from the valence-band top, and states are counted down to −17 eV. A shell may have gaps between its marks, so its centre is a mean and needn't be a level. Weight in a distant band can pull a mark far out, and the centre too.", "The U lowers the filled states of the shell that it acts on and raises the empty ones, so these figures depend on its size.", "The shares of the highest filled and the lowest empty state are means over any states that are degenerate with them. Those within 0.3 eV can differ, since a flatter band nearby can outweigh that state.", "The rest of the states lies in shells that aren't named, such as most elements' outer s, or in no orbital, as between the atoms. Most metals' empty p shells aren't projected on, so their neighbours' counts and shares take in part of that weight.", "The empty d shell of Cs isn't projected on, so the other atoms' shares take in part of that weight.", "These states are calculated without spin–orbit coupling, which would split Cs 5p.", "The remaining notes are on the crystal's structure and ground state.", "In our tests on five chlorides and bromides, the gap in r²SCAN with a U was up to 1.5 eV too narrow.", "r²SCAN+U+rVV10 can choose the wrong magnetic order, or give one to a crystal that really has none.", "A U can give moments to a compound with one d electron that really has none, as it does the metal SrVO₃, and VO₂, whose ions really pair.", "With a U, an order of the d orbitals can distort a crystal far more than it really does."], "caution": "The crystal's structure or ground state is in some doubt; see the notes after the results.", "values": {"filled_shells": {"Cs 5p": {"electrons_per_atom": 6.0, "centre_eV": -6.3, "lower_mark_eV": -6.4, "upper_mark_eV": -5.4}, "K 3p": {"electrons_per_atom": 6.0, "centre_eV": -12.21, "lower_mark_eV": -12.2, "upper_mark_eV": -12.2}, "V 3d": {"electrons_per_atom": 3.3, "centre_eV": -2.79, "lower_mark_eV": null, "upper_mark_eV": -0.3}, "Cl 3p": {"electrons_per_atom": 5.5, "centre_eV": -2.0, "lower_mark_eV": -3.5, "upper_mark_eV": -0.7}}, "shares_within_0.3_eV_of_the_valence_band_top_percent": {"V 3d": 51, "Cl 3p": 47, "the rest": 2}, "shares_within_0.3_eV_of_the_conduction_band_bottom_percent": {"V 3d": 76, "Cl 3p": 22, "the rest": 2}, "shares_of_the_highest_filled_state_percent": {"Cl 3p": 51, "V 3d": 48, "the rest": 1}, "shares_of_the_lowest_empty_state_percent": {"V 3d": 79, "Cl 3p": 18, "the rest": 3}, "other_spins_edge_below_the_valence_band_top_eV": 0.48, "other_spins_edge_above_the_conduction_band_bottom_eV": 0.85, "top_and_bottom_have_opposite_spins": false}, "structure": {"cell": {"a": 12.059, "b": 6.865, "c": 5.806, "beta": 90.19}, "sites": [["Cs", "2a", 0, 0, 0], ["K", "2a", 0.338, 0, 0.4927], ["V", "2a", 0.6685, 0, 0.2723], ["Cl", "2a", 0.5074, 0, 0.045], ["Cl", "2a", 0.8276, 0, 0.5012], ["Cl", "4b", 0.0904, 0.2625, 0.502], ["Cl", "4b", 0.2468, 0.2613, 0.0439]], "relaxed_in": "r²SCAN+U+rVV10 (U = 1 eV on V)", "starting_structure": "a calculated one from the Alexandria database"}, "ground_state": {"method": "r²SCAN+U+rVV10", "program": "our DFT code", "energy_above_hull_meV_per_atom": 28, "magnetic_order": "ferromagnetic", "kind_of_order_is_decided_in_this_method": false}, "notes_on_the_results": {"notes": ["Part of V 3d lies far down, among the s bands, which pull its lower mark down to −5.9 eV, so that isn't given as a value.", "The highest energy at which Cs 5p holds most of the states is −6.14 eV, and the next band begins 1.80 eV above that. The highest energy at which K 3p holds most of the states is −12.14 eV, and the next band begins 5.60 eV above that.", "The remaining notes are on the crystal's structure and ground state.", "The crystal's relaxation moved far from the starting structure.", "The crystal's relaxation began in space group P312 with 9 atoms in the primitive cell, and didn't keep that symmetry.", "The magnetic order is undecided, since the lowest states are too close to rank with confidence.", "The gap depends on the order: in r²SCAN+U+rVV10 and on the same k-points, another state, with opposed spins and no net moment, has a gap that is 0.13 eV wider.", "The electrons with a U may settle in several states, and this is the lowest that a search found in this cell."]}, "run_times": {"this_property": ["Our DFT code, r²SCAN+U+rVV10 single point with density of states (9 atoms, 5×5×5 k-mesh, 900-point k-mesh for the density of states, spin-polarised): 3.2 min on 16 vCPUs (Intel Xeon)."]}}